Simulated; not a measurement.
{"formula": "Cu(O2)F2", "space_group": "C2/m", "property": "band gap and magnetic moments under pressure", "method": {"name": "r²SCAN+rVV10, from cells of slightly less and more volume with the shape and atoms relaxed, at 0 K", "program": "dft", "known_error": "In our tests of r²SCAN on nine mostly stiff crystals without moments, the gap's dE/d ln V was on average 1.0 eV from the measured one and its dE/dP 7 meV per GPa, though a soft crystal's error per GPa can be many times that, and those tests say nothing of a magnet's slopes."}, "notes": ["Its molecules, chains or layers are only weakly bound to one another, so the modulus, and any slope per GPa, is rough.", "The remaining notes are on the crystal's structure and ground state.", "Without a U, the gap in r²SCAN+rVV10 of a compound with moments on an open d shell can be several times too narrow.", "r²SCAN+rVV10 can choose the wrong magnetic order, or give one to a crystal that really has none."], "caution": "Some of these results are doubtful; see the notes after them.", "values": {"gap_slope_with_pressure_meV_per_GPa": null, "gap_slope_with_log_volume_eV": null, "least_direct_gap_slope_with_log_volume_eV": 1.97, "log_moment_slope_with_log_volume": 0.09, "hydrostatic_bulk_modulus_GPa": 14.7}, "structure": {"cell": {"a": 6.137, "b": 2.875, "c": 7.401, "beta": 92.64}, "sites": [["Cu", "2a", 0, 0, 0], ["O", "4i", 0.0603, 0, 0.5666], ["F", "4i", 0.3562, 0, 0.8732]], "relaxed_in": "r²SCAN+rVV10", "starting_structure": "a calculated one from the Alexandria database"}, "ground_state": {"method": "r²SCAN+rVV10", "program": "dft", "energy_above_hull_meV_per_atom": 54, "band_gap_eV": 1.27, "magnetic_order": "ferrimagnetic", "kind_of_order_is_decided_in_this_method": false}, "notes_on_the_results": {"notes": ["With 2% less and more volume (steps of 0.02 in ln V), and the shape and atoms relaxed, in the same magnetic order, the pressure changes by +0.32 and −0.26 GPa, which is a bulk modulus of 14.7 GPa. Each 1% of volume changes a by −0.08%, b by 0.06% and c by 1.04%, and the angles too.", "The r²SCAN+rVV10 gap changes by −31 meV when squeezed and by +40 meV when stretched. Those make no single slope. The squeezed side alone gives a dE/d ln V of 1.55 eV and the stretched side 1.98, and neither counts as a result.", "The least direct gap changes by −36 meV when squeezed and by +43 meV when stretched, so its dE/d ln V is 1.97 eV and its dE/dP is −134.1 meV per GPa.", "The integral of the spin density's size, which is 0.62 μB per atom, changes by −0.20% when squeezed and by +0.18% when stretched, so d ln m/d ln V is 0.09. The net moment doesn't change.", "The remaining notes are on the crystal's structure and ground state.", "The magnetic order is undecided, since the orders that were compared may have ended in different structures or states.", "In its magnetic order, a distortion strains the crystal by up to 0.4% and shifts atoms by up to 0.02 Å, which is averaged out in the structure that is given."]}, "run_times": {"this_property": ["r²SCAN+rVV10 relaxation in a fixed cell, 11 runs (10 atoms, 324 k-points, spin-polarised): from 35 s (3 steps) to 1.7 min (5 steps) on 16 vCPUs (Intel Xeon), summing to 11 min.", "r²SCAN+rVV10 single point with band energies, 3 runs (10 atoms, 324 k-points, spin-polarised): from 59 s (bands at 127 k-points) to 2.0 min (bands at 110 k-points) on 4 vCPUs (Intel Xeon), summing to 3.9 min.", "Together these used 3.3 vCPU-hours."]}}